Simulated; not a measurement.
{"material": "amorphous Zr₁O₁.₄₅N₀.₃₆ on monolayer WSe₂", "family": "amorphous insulators on monolayer channels", "design": {"channel": "WSe2", "host": "Zr", "guest": "Zr", "share": 0.5, "nitrogen": 0.2}, "what": "one periodic stack of amorphous Zr₁O₁.₄₅N₀.₃₆ and monolayer WSe₂, with two interfaces", "formula": "W12Zr42H8N16O64Se24", "method": "A stack is periodic, with one perfect trigonal prismatic sheet of 12 formula units between the two faces of a film of the insulator. The film was melted and quenched alone by the learned potential PET-MAD, with every mass set to 25 u, and four hydrogens on each face, which extra anions balance (two H₂O in an oxide). Restraints kept it within 21 Å, the anions apart, and each hydrogen on an anion near its face. That potential, with D3's dispersion, laid the sheet on the film and set the stack's height. Then r²SCAN+rVV10 relaxed its atoms for up to about eight steps at Γ, and r²SCAN at one other k-point lined up the sheet and the film's middle by the potentials at their atoms. The insulator's edges are medians over 6 cells of the glass alone, which PET-MAD quenched and r²SCAN relaxed. They are from PBE0 with 1/ε∞ of exact exchange, in one snapshot of PET-MAD's zero-point and 300 K vibrations. The sheet is cut from the 2H crystal, as r²SCAN+rVV10 relaxes that. Its edges are the free sheet's in HSE06, each moved as spin–orbit coupling moves r²SCAN's. The code is our DFT code, but for the crystal, the spin–orbit shifts and the glass's ε∞, which are VASP's.", "check_against_measurements": {"summary": "This method failed its check, against 20 barriers for holes by photoemission on MoS₂ and WS₂ of one or more layers. A change of insulator was 1.31 eV off (root mean square), where 0.5 was allowed and predicting no change gives 1.28. The values were 1.0 eV off, and the worst, one each of TiO₂ and ZnO, 2.5 eV. Three changes of channel on silica were 0.95 eV off, against 0.57. Six conduction edges by internal photoemission were from 0.4 eV too low to 1.4 eV too high. These figures are from before hydrogen was tethered to the anions in the melt. The channel's gap, which the barrier for electrons subtracts, is unchecked, as are the density, the permittivity and the bonds.", "properties": {}}, "caveats": ["The barriers rest on the dipoles of the film's faces, which the potential and the assumed amount of hydrogen set, and the standard errors leave that out. The potential feels no long-range field, and nothing keeps a film unpolarised. So a stack's barriers are for the film's middle, between faces whose own can differ by 2 eV. An insulator that is grown on a sheet may meet it quite differently, and its screening of the sheet's gap isn't included.", "A stack has a gap if r²SCAN gives it over 0.3 eV at its one k-point. The others are averaged in, and the mean is unsound if they are the majority.", "By our own rule, a cell is partly crystallised if its cations' strongest Bragg peak is over half a perfect crystal's. Glassy ones have 0.15 to 0.4 of it, and some lie between.", "The hybrid's gaps of these glasses can miss those of real films by about 2 eV either way. Silica's is 9.9 eV against a measured 8.9 (Afanas'ev and Stesmans, 2000).", "The quick quench leaves defects in some films, such as molecules of water, or silicon with under four anions."], "this_stack": {"electron_barrier_ev": 0.998, "hole_barrier_ev": 1.378, "r2scan_gap_at_one_k_point_ev": 2.272}, "mean_of_all_stacks": {"electron_barrier_ev": 0.966, "hole_barrier_ev": 1.41, "percent_with_a_gap": 100.0}, "partly_crystallised": false, "strongest_bragg_peak_of_the_cations": 0.31, "closest_pair_across_without_hydrogen": {"atoms": "Se–O", "angstrom": 2.99}, "hydrogens_on_no_anion": 0, "oxygens_with_two_or_more_hydrogens": 0, "quench_ps": 14.1, "structure_from_learned_potential": {"lattice_angstrom": [[11.424, 0.0, 0.0], [-5.712, 9.894, 0.0], [0.0, 0.0, 23.74]], "sites_fractional": [["W", 0.1643, 0.6564, 0.0692], ["Se", 0.834, 0.3257, 0.997], ["Se", 0.8327, 0.3252, 0.1378], ["W", 0.3327, 0.9917, 0.0676], ["Se", 0.9998, 0.6576, 0.998], ["Se", 0.9964, 0.6569, 0.138], ["W", 0.1656, 0.1595, 0.0672], ["Se", 0.8319, 0.8245, 0.9975], ["Se", 0.8319, 0.8246, 0.1378], ["W", 0.3314, 0.4906, 0.0682], ["Se", 0.9984, 0.1582, 0.9975], ["Se", 0.9993, 0.1582, 0.1379], ["W", 0.4994, 0.825, 0.0686], ["Se", 0.1656, 0.4919, 0.9981], ["Se", 0.1651, 0.49, 0.1388], ["W", 0.4997, 0.3276, 0.067], ["Se", 0.1657, 0.991, 0.9977], ["Se", 0.1639, 0.9917, 0.136], ["W", 0.6657, 0.658, 0.0679], ["Se", 0.3319, 0.3258, 0.9971], ["Se", 0.3322, 0.3238, 0.1377], ["W", 0.8325, 0.9914, 0.0678], ["Se", 0.4982, 0.6581, 0.9987], ["Se", 0.4987, 0.6578, 0.1382], ["W", 0.6689, 0.1593, 0.0671], ["Se", 0.3307, 0.8223, 0.9995], ["Se", 0.3327, 0.8259, 0.1385], ["W", 0.8315, 0.4911, 0.0676], ["Se", 0.5, 0.1593, 0.9982], ["Se", 0.5034, 0.1618, 0.1354], ["W", 0.9973, 0.8234, 0.0675], ["Se", 0.6664, 0.493, 0.9971], ["Se", 0.6653, 0.4914, 0.1379], ["W", 0.9992, 0.325, 0.0679], ["Se", 0.6652, 0.9901, 0.9977], ["Se", 0.6667, 0.9927, 0.138], ["O", 0.6165, 0.7347, 0.7426], ["O", 0.0185, 0.4957, 0.2789], ["O", 0.6152, 0.4202, 0.8233], ["O", 0.9374, 0.6775, 0.58], ["N", 0.6685, 0.594, 0.3958], ["O", 0.8152, 0.5913, 0.2857], ["N", 0.2999, 0.937, 0.5745], ["Zr", 0.9628, 0.2803, 0.4548], ["O", 0.1324, 0.0607, 0.2754], ["Zr", 0.0911, 0.5101, 0.802], ["Zr", 0.3357, 0.1669, 0.3059], ["O", 0.478, 0.5404, 0.6376], ["Zr", 0.2259, 0.9475, 0.4108], ["Zr", 0.58, 0.742, 0.6576], ["Zr", 0.6305, 0.1642, 0.36], ["O", 0.7767, 0.0049, 0.7865], ["O", 0.4884, 0.8806, 0.7707], ["Zr", 0.6286, 0.8226, 0.3201], ["Zr", 0.4368, 0.2808, 0.7933], ["O", 0.8213, 0.12, 0.5024], ["N", 0.2269, 0.0516, 0.4855], ["O", 0.9481, 0.593, 0.3848], ["Zr", 0.8385, 0.6335, 0.6589], ["Zr", 0.1795, 0.4603, 0.5527], ["O", 0.7693, 0.7091, 0.8373], ["Zr", 0.7946, 0.5534, 0.7929], ["Zr", 0.4223, 0.6714, 0.7882], ["O", 0.7973, 0.871, 0.3821], ["O", 0.4107, 0.3517, 0.7222], ["Zr", 0.3492, 0.0297, 0.6533], ["N", 0.4, 0.0418, 0.3462], ["Zr", 0.2555, 0.6953, 0.6514], ["Zr", 0.4654, 0.6053, 0.4535], ["O", 0.0109, 0.0037, 0.7767], ["O", 0.0332, 0.8682, 0.3658], ["Zr", 0.0095, 0.6541, 0.3024], ["O", 0.3972, 0.4147, 0.4232], ["O", 0.5639, 0.8209, 0.4734], ["Zr", 0.1042, 0.8921, 0.7419], ["N", 0.2289, 0.8354, 0.6951], ["O", 0.0971, 0.7737, 0.4637], ["O", 0.2696, 0.6921, 0.8223], ["O", 0.7293, 0.8839, 0.5549], ["O", 0.5869, 0.5666, 0.5132], ["O", 0.5676, 0.0345, 0.5564], ["O", 0.2197, 0.6677, 0.5656], ["N", 0.8871, 0.8421, 0.4859], ["Zr", 0.6078, 0.4279, 0.4518], ["O", 0.1675, 0.8807, 0.8158], ["O", 0.826, 0.9351, 0.2808], ["O", 0.2031, 0.0638, 0.6883], ["O", 0.5237, 0.6561, 0.8555], ["O", 0.9424, 0.1739, 0.6153], ["N", 0.469, 0.2227, 0.607], ["Zr", 0.1009, 0.141, 0.6359], ["O", 0.5891, 0.6411, 0.2785], ["O", 0.0419, 0.9702, 0.5908], ["Zr", 0.9377, 0.3254, 0.3227], ["O", 0.8157, 0.2523, 0.3976], ["O", 0.9367, 0.5343, 0.8281], ["O", 0.2664, 0.4725, 0.7784], ["Zr", 0.3554, 0.9161, 0.8168], ["N", 0.0175, 0.3137, 0.8318], ["O", 0.7371, 0.2303, 0.2938], ["O", 0.7367, 0.4631, 0.7125], ["Zr", 0.33, 0.8795, 0.2853], ["N", 0.9024, 0.7378, 0.7376], ["O", 0.047, 0.5091, 0.7216], ["Zr", 0.1099, 0.8848, 0.5387], ["O", 0.4578, 0.3519, 0.285], ["O", 0.4868, 0.8446, 0.2791], ["Zr", 0.9618, 0.3278, 0.6761], ["N", 0.7487, 0.7314, 0.6354], ["Zr", 0.7458, 0.0559, 0.5832], ["O", 0.1451, 0.8001, 0.2533], ["Zr", 0.1008, 0.2128, 0.7916], ["O", 0.6632, 0.3048, 0.5], ["O", 0.1569, 0.4777, 0.6369], ["O", 0.6246, 0.9783, 0.3728], ["O", 0.373, 0.6447, 0.7011], ["O", 0.689, 0.4743, 0.6009], ["O", 0.0727, 0.4264, 0.3916], ["O", 0.4854, 0.6985, 0.3755], ["O", 0.3602, 0.0573, 0.2406], ["N", 0.0067, 0.4542, 0.5024], ["O", 0.2658, 0.2369, 0.8296], ["N", 0.4036, 0.9573, 0.463], ["Zr", 0.2997, 0.4287, 0.6898], ["O", 0.0006, 0.1988, 0.3103], ["Zr", 0.8736, 0.7226, 0.4168], ["Zr", 0.4297, 0.8433, 0.4032], ["O", 0.5407, 0.0968, 0.6829], ["O", 0.1365, 0.3023, 0.4946], ["Zr", 0.4444, 0.1187, 0.5258], ["O", 0.6957, 0.9632, 0.666], ["N", 0.2557, 0.3122, 0.6057], ["O", 0.3652, 0.54, 0.5294], ["O", 0.8027, 0.5704, 0.484], ["O", 0.4339, 0.1059, 0.7852], ["N", 0.2348, 0.7663, 0.3621], ["Zr", 0.4595, 0.3965, 0.5815], ["O", 0.4495, 0.7941, 0.6152], ["Zr", 0.6572, 0.2992, 0.656], ["Zr", 0.4022, 0.8282, 0.5332], ["Zr", 0.8338, 0.4453, 0.5414], ["O", 0.217, 0.1361, 0.3779], ["O", 0.7885, 0.2402, 0.7216], ["Zr", 0.6351, 0.4992, 0.3201], ["Zr", 0.7701, 0.7099, 0.5483], ["O", 0.4419, 0.9664, 0.8901], ["O", 0.5994, 0.3288, 0.3766], ["Zr", 0.1094, 0.6071, 0.4295], ["Zr", 0.8106, 0.851, 0.7758], ["Zr", 0.7852, 0.9419, 0.4638], ["O", 0.309, 0.6738, 0.4583], ["Zr", 0.9865, 0.0303, 0.345], ["O", 0.9783, 0.1079, 0.4225], ["O", 0.4293, 0.2946, 0.5019], ["Zr", 0.6598, 0.0398, 0.7344], ["N", 0.0982, 0.2585, 0.7078], ["Zr", 0.2453, 0.232, 0.4554], ["N", 0.8209, 0.3263, 0.6114], ["H", 0.8476, 0.9823, 0.2453], ["H", 0.1124, 0.9779, 0.2562], ["H", 0.5094, 0.5975, 0.2551], ["H", 0.3084, 0.0415, 0.2061], ["H", 0.4951, 0.6411, 0.8944], ["H", 0.6758, 0.6769, 0.8522], ["H", 0.486, 0.0458, 0.9133], ["H", 0.922, 0.2655, 0.8476]]}, "structure_after_r2scan": {"lattice_angstrom": [[11.424, 0.0, 0.0], [-5.712, 9.894, 0.0], [0.0, 0.0, 23.74]], "sites_fractional": [["W", 0.1651, 0.6702, 0.0642], ["Se", 0.8335, 0.3378, 0.992], ["Se", 0.8328, 0.3378, 0.1335], ["W", 0.3327, 0.004, 0.0633], ["Se", 0.9997, 0.6704, 0.9926], ["Se", 0.9965, 0.6692, 0.1335], ["W", 0.1662, 0.1714, 0.0627], ["Se", 0.8324, 0.8373, 0.9925], ["Se", 0.8326, 0.8372, 0.1336], ["W", 0.3309, 0.5029, 0.0637], ["Se", 0.999, 0.1707, 0.9926], ["Se", 0.9993, 0.1707, 0.1333], ["W", 0.499, 0.8384, 0.064], ["Se", 0.1657, 0.505, 0.993], ["Se", 0.1648, 0.5031, 0.1343], ["W", 0.4995, 0.3403, 0.0628], ["Se", 0.1664, 0.0039, 0.9925], ["Se", 0.1644, 0.004, 0.1326], ["W", 0.6665, 0.6709, 0.0633], ["Se", 0.332, 0.3384, 0.9923], ["Se", 0.3322, 0.3368, 0.1338], ["W", 0.8323, 0.0037, 0.0631], ["Se", 0.4981, 0.6709, 0.9942], ["Se", 0.4991, 0.6703, 0.1337], ["W", 0.6683, 0.1714, 0.0626], ["Se", 0.3311, 0.8359, 0.9938], ["Se", 0.3327, 0.8379, 0.1345], ["W", 0.8316, 0.5034, 0.0626], ["Se", 0.4999, 0.1728, 0.9938], ["Se", 0.5032, 0.1744, 0.1319], ["W", 0.9984, 0.8366, 0.0628], ["Se", 0.666, 0.5054, 0.9921], ["Se", 0.6661, 0.5044, 0.1337], ["W", 0.999, 0.3377, 0.0631], ["Se", 0.6653, 0.0028, 0.9926], ["Se", 0.6669, 0.0052, 0.1339], ["O", 0.6221, 0.7484, 0.7427], ["O", 0.0144, 0.4988, 0.2824], ["O", 0.5962, 0.3962, 0.8223], ["O", 0.9412, 0.674, 0.583], ["N", 0.6554, 0.5866, 0.4024], ["O", 0.8239, 0.6151, 0.3025], ["N", 0.2999, 0.9302, 0.5867], ["Zr", 0.9709, 0.2755, 0.4566], ["O", 0.1417, 0.063, 0.2804], ["Zr", 0.089, 0.5134, 0.7999], ["Zr", 0.345, 0.1693, 0.3118], ["O", 0.4784, 0.5364, 0.64], ["Zr", 0.2244, 0.9371, 0.4143], ["Zr", 0.5836, 0.7409, 0.6563], ["Zr", 0.6352, 0.1617, 0.3639], ["O", 0.8118, 0.023, 0.7841], ["O", 0.5004, 0.8917, 0.7762], ["Zr", 0.6394, 0.828, 0.3204], ["Zr", 0.4096, 0.2695, 0.7923], ["O", 0.825, 0.1149, 0.5026], ["N", 0.2312, 0.0378, 0.4903], ["O", 0.9486, 0.5826, 0.3897], ["Zr", 0.8372, 0.6262, 0.6609], ["Zr", 0.1937, 0.4679, 0.5528], ["O", 0.7563, 0.6906, 0.8397], ["Zr", 0.7793, 0.5349, 0.7956], ["Zr", 0.4221, 0.6782, 0.7867], ["O", 0.8004, 0.8701, 0.382], ["O", 0.4041, 0.3506, 0.7214], ["Zr", 0.3517, 0.0339, 0.6647], ["N", 0.4044, 0.0358, 0.3491], ["Zr", 0.2655, 0.7116, 0.6475], ["Zr", 0.471, 0.5979, 0.4492], ["O", 0.0089, 0.984, 0.7812], ["O", 0.0332, 0.8604, 0.3679], ["Zr", 0.0217, 0.6648, 0.3084], ["O", 0.394, 0.3991, 0.429], ["O", 0.5689, 0.8115, 0.4701], ["Zr", 0.0981, 0.88, 0.7455], ["N", 0.2386, 0.8344, 0.7038], ["O", 0.0926, 0.7654, 0.4665], ["O", 0.272, 0.6967, 0.8231], ["O", 0.7254, 0.8773, 0.5552], ["O", 0.5782, 0.5485, 0.5176], ["O", 0.5675, 0.0216, 0.5535], ["O", 0.2211, 0.672, 0.5604], ["N", 0.8791, 0.8276, 0.4855], ["Zr", 0.6015, 0.413, 0.4568], ["O", 0.1538, 0.8583, 0.8196], ["O", 0.8346, 0.9388, 0.2809], ["O", 0.1875, 0.0511, 0.6895], ["O", 0.5174, 0.6499, 0.8533], ["O", 0.9486, 0.1711, 0.6135], ["N", 0.4726, 0.2143, 0.6132], ["Zr", 0.1049, 0.1396, 0.6338], ["O", 0.5951, 0.643, 0.2792], ["O", 0.0452, 0.9708, 0.5866], ["Zr", 0.9407, 0.3276, 0.3257], ["O", 0.8201, 0.2493, 0.4006], ["O", 0.9271, 0.5237, 0.8284], ["O", 0.264, 0.4842, 0.7747], ["Zr", 0.347, 0.9128, 0.8141], ["N", 0.0083, 0.316, 0.8287], ["O", 0.7402, 0.2301, 0.2973], ["O", 0.7334, 0.4551, 0.7139], ["Zr", 0.3318, 0.8828, 0.2843], ["N", 0.8936, 0.7265, 0.7406], ["O", 0.0345, 0.5039, 0.7203], ["Zr", 0.1142, 0.8697, 0.5454], ["O", 0.4591, 0.3541, 0.2883], ["O", 0.4864, 0.8454, 0.2848], ["Zr", 0.9658, 0.3269, 0.6743], ["N", 0.7487, 0.7234, 0.6351], ["Zr", 0.7496, 0.0564, 0.5833], ["O", 0.1474, 0.8008, 0.2521], ["Zr", 0.0621, 0.1878, 0.7897], ["O", 0.6652, 0.2948, 0.5004], ["O", 0.1632, 0.4867, 0.6367], ["O", 0.6289, 0.976, 0.3749], ["O", 0.3794, 0.6548, 0.6993], ["O", 0.696, 0.4659, 0.6022], ["O", 0.0743, 0.4223, 0.3943], ["O", 0.4917, 0.696, 0.373], ["O", 0.3669, 0.0651, 0.2423], ["N", 0.0104, 0.4482, 0.5048], ["O", 0.2365, 0.2293, 0.8254], ["N", 0.3959, 0.9338, 0.4645], ["Zr", 0.2983, 0.4343, 0.6905], ["O", 0.0015, 0.1968, 0.3162], ["Zr", 0.8692, 0.7105, 0.417], ["Zr", 0.4263, 0.834, 0.3981], ["O", 0.5471, 0.0898, 0.6885], ["O", 0.149, 0.3095, 0.4964], ["Zr", 0.4361, 0.0949, 0.5322], ["O", 0.7019, 0.9616, 0.6647], ["N", 0.2591, 0.3167, 0.6038], ["O", 0.3825, 0.5831, 0.5303], ["O", 0.7989, 0.5599, 0.4864], ["O", 0.3888, 0.0895, 0.7732], ["N", 0.2275, 0.7633, 0.36], ["Zr", 0.4644, 0.386, 0.5869], ["O", 0.4561, 0.7937, 0.6132], ["Zr", 0.6615, 0.2885, 0.66], ["Zr", 0.4179, 0.8065, 0.5286], ["Zr", 0.8311, 0.4318, 0.5426], ["O", 0.2225, 0.127, 0.3832], ["O", 0.7931, 0.2368, 0.7209], ["Zr", 0.6346, 0.5007, 0.325], ["Zr", 0.7669, 0.697, 0.5483], ["O", 0.4431, 0.9977, 0.8839], ["O", 0.5963, 0.3238, 0.379], ["Zr", 0.1079, 0.6002, 0.4348], ["Zr", 0.8104, 0.839, 0.7798], ["Zr", 0.7857, 0.9351, 0.4656], ["O", 0.3107, 0.6605, 0.449], ["Zr", 0.9921, 0.0279, 0.3478], ["O", 0.9925, 0.1032, 0.4276], ["O", 0.4283, 0.2784, 0.5079], ["Zr", 0.6723, 0.0352, 0.7352], ["N", 0.095, 0.2546, 0.7072], ["Zr", 0.2426, 0.217, 0.4615], ["N", 0.8141, 0.3045, 0.61], ["H", 0.8587, 0.9911, 0.2467], ["H", 0.1207, 0.9839, 0.2579], ["H", 0.5039, 0.5941, 0.2647], ["H", 0.3112, 0.0514, 0.2094], ["H", 0.4818, 0.6328, 0.8911], ["H", 0.6632, 0.6618, 0.8531], ["H", 0.4923, 0.0834, 0.9029], ["H", 0.9125, 0.2805, 0.8434]]}, "definitions": "The barrier for holes is the channel's valence edge less the insulator's, and that for electrons is the insulator's conduction edge less the channel's. By our own rule, the glass's valence edge passes over one filled level for every 20 anions, which in oxides usually puts it 0.2 to 0.7 eV under the highest, and with nitrogen can put it further. Its conduction edge passes over up to as many empty levels that are spread over fewer than ten atoms.", "run_times": ["r²SCAN and HSE06 on the channel in our DFT code, 2 runs (3 to 12 atoms): 24 to 45 s each on 16 vCPUs (AMD EPYC, Intel Xeon).", "melt, quench and vibrations of the glass with PET-MAD, 6 runs (101 atoms): 2,112 to 2,162 s each on 4 vCPUs (AMD EPYC).", "r²SCAN relaxation of the glass in our DFT code, 6 runs (101 atoms): 88 to 740 s each on 16 vCPUs (AMD EPYC).", "levels of the glass in our DFT code, once with HSE06 and twice with dielectric-dependent PBE0, 6 runs (101 atoms): 194 to 850 s each on 16 vCPUs (AMD EPYC, Intel Xeon).", "melt and quench of the film with PET-MAD, 16 runs (130 atoms): 825 to 1,561 s each on 4 vCPUs (Intel Xeon).", "relaxation of the sheet on the film with PET-MAD and D3, 16 runs (166 atoms): 211 to 730 s each on 4 vCPUs (AMD EPYC, Intel Xeon).", "r²SCAN+rVV10 relaxation of the stack in our DFT code, 16 runs (166 atoms): 84 to 163 s each on 16 vCPUs (AMD EPYC)."]}